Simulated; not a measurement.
{"material": "amorphous TaYO₄ on monolayer WSe₂", "family": "amorphous insulators on monolayer channels", "design": {"channel": "WSe2", "host": "Y", "guest": "Ta", "share": 0.5, "nitrogen": 0}, "what": "one cell of amorphous TaYO₄", "formula": "Ta16Y16O64", "method": "Quenched from the melt with the learned potential PET-MAD, which also gave the vibrations, and relaxed with its cell in r²SCAN (our DFT code). The gap with vibrations is from one snapshot, so its difference from the gap at rest is noisy. A gap is at Γ. It passes over one filled level for every 20 anions, and up to as many empty ones that are spread over fewer than ten atoms. The optical permittivity is from r²SCAN in VASP.", "check_against_measurements": {"summary": "This method failed its check, against 20 barriers for holes by photoemission on MoS₂ and WS₂ of one or more layers. A change of insulator was 1.31 eV off (root mean square), where 0.5 was allowed and predicting no change gives 1.28. The values were 1.0 eV off, and the worst, one each of TiO₂ and ZnO, 2.5 eV. Three changes of channel on silica were 0.95 eV off, against 0.57. Six conduction edges by internal photoemission were from 0.4 eV too low to 1.4 eV too high. These figures are from before hydrogen was tethered to the anions in the melt. The channel's gap, which the barrier for electrons subtracts, is unchecked, as are the density, the permittivity and the bonds.", "properties": {}}, "caveats": ["By our own rule, a cell is partly crystallised if its cations' strongest Bragg peak is over half a perfect crystal's. Glassy ones have 0.15 to 0.4 of it, and some lie between.", "The hybrid's gaps of these glasses can miss those of real films by about 2 eV either way. Silica's is 9.9 eV against a measured 8.9 (Afanas'ev and Stesmans, 2000)."], "quench_ps": 14.1, "partly_crystallised": false, "density_g_cm3": 6.734, "optical_permittivity_zz": 4.114, "gap_ev": {"r2scan": 4.169, "hse06": 5.121, "dielectric_dependent_pbe0": 5.827, "dielectric_dependent_pbe0_with_vibrations": 5.841}, "cations": {"Ta": {"anions_around": 6.062, "median_bond_angstrom": 1.99}, "Y": {"anions_around": 7.5, "median_bond_angstrom": 2.323}}, "largest_force_left_ev_angstrom": 0.025, "structure_from_learned_potential": {"lattice_angstrom": [[11.042, 0.0, 0.0], [0.0, 11.042, 0.0], [0.0, 0.0, 11.042]], "sites_fractional": [["Y", 0.2409, 0.2411, 0.7705], ["Ta", 0.2692, 0.0311, 0.3205], ["O", 0.6231, 0.5246, 0.8533], ["Ta", 0.0508, 0.3384, 0.5425], ["O", 0.7498, 0.6504, 0.6425], ["O", 0.1095, 0.4649, 0.6275], ["O", 0.4135, 0.3208, 0.2765], ["Ta", 0.7671, 0.1652, 0.5938], ["O", 0.173, 0.4207, 0.8618], ["Y", 0.9589, 0.521, 0.2866], ["O", 0.9365, 0.9294, 0.1545], ["O", 0.04, 0.2244, 0.7304], ["Ta", 0.7712, 0.256, 0.2808], ["O", 0.552, 0.5209, 0.626], ["O", 0.4627, 0.7472, 0.6026], ["O", 0.4293, 0.0795, 0.1981], ["O", 0.8734, 0.3168, 0.5616], ["O", 0.9073, 0.3176, 0.9227], ["O", 0.4282, 0.2641, 0.701], ["O", 0.9714, 0.5359, 0.8542], ["Ta", 0.5977, 0.5703, 0.03], ["O", 0.6286, 0.0621, 0.6172], ["Y", 0.5244, 0.1098, 0.7997], ["O", 0.7961, 0.4166, 0.3322], ["Y", 0.8117, 0.6621, 0.8376], ["O", 0.9738, 0.7184, 0.7089], ["Y", 0.8951, 0.9261, 0.3592], ["O", 0.3523, 0.131, 0.9267], ["O", 0.9816, 0.5498, 0.092], ["O", 0.1761, 0.368, 0.0689], ["Ta", 0.0039, 0.7637, 0.1253], ["Y", 0.0956, 0.0259, 0.5866], ["Y", 0.7298, 0.468, 0.5247], ["Y", 0.4768, 0.261, 0.48], ["O", 0.9179, 0.7636, 0.9791], ["O", 0.6034, 0.0349, 0.9676], ["O", 0.7351, 0.846, 0.8142], ["Y", 0.1394, 0.6126, 0.7649], ["O", 0.3646, 0.5084, 0.7401], ["O", 0.2502, 0.0283, 0.7239], ["O", 0.1934, 0.6236, 0.9702], ["Ta", 0.5299, 0.4083, 0.7631], ["Ta", 0.2964, 0.4892, 0.991], ["Y", 0.2219, 0.9671, 0.9194], ["O", 0.8963, 0.2962, 0.1512], ["O", 0.7184, 0.4381, 0.0457], ["O", 0.689, 0.7033, 0.0133], ["Ta", 0.8946, 0.7196, 0.5604], ["O", 0.5538, 0.5595, 0.1967], ["O", 0.0055, 0.9816, 0.7788], ["O", 0.6452, 0.3224, 0.6493], ["O", 0.7788, 0.8379, 0.5], ["O", 0.3588, 0.4287, 0.4912], ["Y", 0.2973, 0.7316, 0.1247], ["Y", 0.3427, 0.2374, 0.1042], ["O", 0.8696, 0.1189, 0.3], ["O", 0.4183, 0.3779, 0.9336], ["O", 0.5719, 0.4441, 0.4053], ["O", 0.3913, 0.8785, 0.0244], ["O", 0.4701, 0.9275, 0.7453], ["O", 0.1035, 0.012, 0.3683], ["Ta", 0.3906, 0.574, 0.578], ["Y", 0.0081, 0.123, 0.1476], ["Y", 0.6377, 0.8488, 0.6484], ["Y", 0.2016, 0.7513, 0.4123], ["O", 0.8896, 0.0638, 0.5387], ["O", 0.6652, 0.2222, 0.1488], ["O", 0.6811, 0.2151, 0.4289], ["O", 0.257, 0.9086, 0.5238], ["O", 0.8455, 0.1067, 0.9928], ["O", 0.6267, 0.2786, 0.8831], ["O", 0.1299, 0.682, 0.2376], ["O", 0.2047, 0.1287, 0.1906], ["O", 0.3229, 0.5168, 0.1631], ["O", 0.02, 0.82, 0.4847], ["Ta", 0.439, 0.4873, 0.3077], ["Ta", 0.9575, 0.1264, 0.8417], ["Ta", 0.5107, 0.9743, 0.0946], ["O", 0.9097, 0.5742, 0.4776], ["O", 0.3649, 0.1091, 0.4314], ["O", 0.1458, 0.8534, 0.069], ["O", 0.8002, 0.1515, 0.7611], ["O", 0.0921, 0.1278, 0.9581], ["O", 0.6386, 0.8979, 0.1649], ["O", 0.0624, 0.3843, 0.3829], ["Ta", 0.75, 0.2759, 0.0016], ["Ta", 0.333, 0.8569, 0.6704], ["O", 0.2419, 0.7992, 0.8], ["Ta", 0.0262, 0.4335, 0.9759], ["O", 0.1684, 0.2148, 0.5532], ["Y", 0.7726, 0.9079, 0.0034], ["O", 0.4334, 0.6156, 0.9907], ["O", 0.3704, 0.63, 0.3914], ["O", 0.9017, 0.7293, 0.2617], ["O", 0.2457, 0.6774, 0.599], ["O", 0.3111, 0.8689, 0.2814]]}, "structure_after_r2scan": {"lattice_angstrom": [[11.042, 0.41, -0.282], [0.41, 10.496, -0.316], [-0.282, -0.316, 11.397]], "sites_fractional": [["Y", 0.2974, 0.244, 0.8267], ["Ta", 0.2702, 0.0427, 0.3351], ["O", 0.6253, 0.526, 0.8661], ["Ta", 0.0028, 0.3803, 0.492], ["O", 0.7668, 0.6301, 0.6351], ["O", 0.0378, 0.5327, 0.5813], ["O", 0.5091, 0.3245, 0.2488], ["Ta", 0.7772, 0.1521, 0.5775], ["O", 0.2039, 0.4614, 0.8354], ["Y", 0.873, 0.5017, 0.2339], ["O", 0.9465, 0.9272, 0.1701], ["O", 0.0774, 0.2571, 0.8278], ["Ta", 0.6952, 0.2418, 0.2751], ["O", 0.5527, 0.5521, 0.6649], ["O", 0.426, 0.7526, 0.5798], ["O", 0.4162, 0.0853, 0.2377], ["O", 0.8577, 0.3111, 0.5347], ["O", 0.8998, 0.321, 0.9473], ["O", 0.4752, 0.2083, 0.7386], ["O", 0.9777, 0.5384, 0.8293], ["Ta", 0.6003, 0.599, 0.0201], ["O", 0.6448, 0.0492, 0.5908], ["Y", 0.6341, 0.0614, 0.7968], ["O", 0.6971, 0.4237, 0.3174], ["Y", 0.8187, 0.6887, 0.8236], ["O", 0.9664, 0.7457, 0.6943], ["Y", 0.873, 0.8997, 0.3494], ["O", 0.3555, 0.1268, 0.9974], ["O", 0.9893, 0.5173, 0.0757], ["O", 0.2038, 0.3583, 0.0178], ["Ta", 0.0268, 0.749, 0.1177], ["Y", 0.0961, 0.0581, 0.5934], ["Y", 0.6975, 0.4674, 0.5234], ["Y", 0.4832, 0.2167, 0.5426], ["O", 0.9314, 0.7754, 0.9731], ["O", 0.594, 0.9942, 0.9648], ["O", 0.7241, 0.8624, 0.7726], ["Y", 0.1349, 0.631, 0.7381], ["O", 0.3926, 0.409, 0.6552], ["O", 0.2646, 0.0506, 0.7425], ["O", 0.177, 0.6366, 0.0048], ["Ta", 0.5404, 0.3955, 0.7646], ["Ta", 0.3046, 0.5082, 0.9831], ["Y", 0.2209, 0.9629, 0.9543], ["O", 0.8401, 0.2859, 0.1751], ["O", 0.7079, 0.4564, 0.0727], ["O", 0.696, 0.7269, 0.9977], ["Ta", 0.9035, 0.6871, 0.5439], ["O", 0.5493, 0.6183, 0.1891], ["O", 0.0445, 0.0014, 0.7853], ["O", 0.6514, 0.3152, 0.6491], ["O", 0.7755, 0.8059, 0.4818], ["O", 0.4856, 0.4057, 0.4592], ["Y", 0.3187, 0.7307, 0.1632], ["Y", 0.3325, 0.2672, 0.1525], ["O", 0.8191, 0.1054, 0.2995], ["O", 0.4267, 0.3944, 0.8997], ["O", 0.57, 0.6105, 0.4401], ["O", 0.3957, 0.8796, 0.0628], ["O", 0.4918, 0.9336, 0.72], ["O", 0.1033, 0.0241, 0.371], ["Ta", 0.4165, 0.5602, 0.5505], ["Y", 0.0018, 0.1339, 0.2107], ["Y", 0.6246, 0.8051, 0.605], ["Y", 0.2025, 0.7373, 0.4229], ["O", 0.9014, 0.0394, 0.5236], ["O", 0.6397, 0.1864, 0.1148], ["O", 0.6556, 0.2102, 0.4339], ["O", 0.2152, 0.8913, 0.5626], ["O", 0.8184, 0.0986, 0.963], ["O", 0.6454, 0.2802, 0.8816], ["O", 0.1423, 0.6848, 0.2396], ["O", 0.1951, 0.1725, 0.2327], ["O", 0.3553, 0.4885, 0.1485], ["O", 0.0079, 0.7725, 0.4498], ["Ta", 0.5026, 0.5037, 0.3027], ["Ta", 0.9691, 0.1333, 0.871], ["Ta", 0.5032, 0.0033, 0.1001], ["O", 0.8678, 0.5392, 0.434], ["O", 0.331, 0.1084, 0.4766], ["O", 0.1596, 0.863, 0.0957], ["O", 0.8303, 0.1485, 0.7376], ["O", 0.0597, 0.0996, 0.0135], ["O", 0.637, 0.9295, 0.1839], ["O", 0.0144, 0.3583, 0.33], ["Ta", 0.7479, 0.2751, 0.015], ["Ta", 0.3354, 0.882, 0.6895], ["O", 0.2662, 0.7966, 0.8064], ["Ta", 0.0429, 0.4259, 0.9372], ["O", 0.1101, 0.2586, 0.5567], ["Y", 0.7767, 0.9127, 0.0463], ["O", 0.4263, 0.6344, 0.9858], ["O", 0.3551, 0.5877, 0.3678], ["O", 0.8907, 0.7134, 0.216], ["O", 0.2509, 0.611, 0.5799], ["O", 0.3155, 0.865, 0.3204]]}, "run_times": ["r²SCAN and HSE06 on the channel in our DFT code, 2 runs (3 to 12 atoms): 24 to 45 s each on 16 vCPUs (AMD EPYC, Intel Xeon).", "melt, quench and vibrations of the glass with PET-MAD, 6 runs (96 atoms): 1,339 to 1,531 s each on 4 vCPUs (AMD EPYC).", "r²SCAN relaxation of the glass in our DFT code, 6 runs (96 atoms): 94 to 526 s each on 16 vCPUs (AMD EPYC, Intel Xeon).", "levels of the glass in our DFT code, once with HSE06 and twice with dielectric-dependent PBE0, 6 runs (96 atoms): 187 to 313 s each on 16 vCPUs (AMD EPYC, Intel Xeon).", "melt and quench of the film with PET-MAD, 16 runs (126 atoms): 1,295 to 3,818 s each on 4 vCPUs (AMD EPYC).", "relaxation of the sheet on the film with PET-MAD and D3, 16 runs (162 atoms): 469 to 949 s each on 4 vCPUs (AMD EPYC).", "r²SCAN+rVV10 relaxation of the stack in our DFT code, 16 runs (162 atoms): 74 to 158 s each on 16 vCPUs (AMD EPYC)."]}